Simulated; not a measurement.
{"formula": "Ba2HoPaO6", "space_group": "Fm-3m", "property": "effective masses", "method": {"name": "r²SCAN without spin–orbit coupling or phonons, as the bare bands' conductivity masses, averaged over each edge's carriers at 300 K", "program": "Our DFT code and BoltzTraP2 26.3.1"}, "notes": ["The distance to the next band is the least at one k-point, among the states within 0.1 eV of the edge.", "A density-of-states mass gives the effective density of states at 300 K, and can lie under the conductivity mass where a band isn't parabolic.", "Real 4f levels, which are left out, can lie within the gap, and then take the place of a band edge.", "Values are capped at 50 mₑ. A heavier mass is only rough, and the interpolation's noise can make it far too light.", "In reality an actinide's 5f bands are much changed by spin–orbit coupling and by correlation, which are left out, so the figures for any edge that is made of them are only a rough guide.", "Coordinates of k are in the reciprocal axes of the conventional cell.", "The remaining notes are on the crystal's structure and ground state.", "Few compounds of Pa have been made, so a missing competing phase is likelier than usual.", "Ho is calculated as trivalent, with its 4f electrons held in the core, so their moment and levels are left out. Its PAW file is pslibrary's, regenerated with an added f projector that was set by agreement with VASP.", "Where empty 5f levels set the gap, that in r²SCAN can be far narrower than a hybrid functional's, and we haven't tested it against measurement.", "With spin–orbit coupling a gap in r²SCAN is usually too narrow, so it needn't be nearer the real one than the gap without.", "The ground state's values with spin–orbit coupling are our DFT code's without it, plus the changes that VASP finds in r²SCAN, since our DFT code can't add it with our PAW files that hold 4f electrons in the core."], "caution": "Some of these results are doubtful; see the notes after them.", "values": {"electron_mass_mₑ": "over 50", "electron_density_of_states_mass_mₑ": 42, "effective_density_of_conduction_states_at_300_K_per_cm3": 6.9e+21, "conduction_bottom_at": "L", "distance_to_the_next_conduction_band_eV": 0.53, "hole_mass_mₑ": 1.0, "hole_density_of_states_mass_mₑ": 12, "effective_density_of_valence_states_at_300_K_per_cm3": 1e+21, "valence_top_at": "near k = (1, 0.28, 0.01)", "distance_to_the_next_valence_band_eV": 0.0}, "structure": {"cell": {"a": 8.777}, "sites": [["Ba", "8c", 0.25, 0.25, 0.25], ["Ho", "4a", 0, 0, 0], ["Pa", "4b", 0.5, 0.5, 0.5], ["O", "24e", 0.2531, 0, 0]], "relaxed_in": "r²SCAN", "starting_structure": "a calculated one from the Materials Project"}, "ground_state": {"method": "r²SCAN", "program": "our DFT code", "energy_above_hull_meV_per_atom": 0, "magnetic_order_without_4f_moments": "none"}, "notes_on_the_results": {"notes": ["The conduction band comes within 0.02 eV of its bottom at X too.", "Electrons, whose edge lies at L: 160 mₑ in all directions. Their band comes within 0.02 eV of that edge at X, where the gap counts as direct. Their density-of-states mass, with all bands and valleys, is 42.2 mₑ. At the edge's own wavevector, the next band lies 0.53 eV higher. Among the states within 0.1 eV of the edge, that vertical distance is no smaller.", "The valence band comes within 0.02 eV of its top at X too.", "The remaining notes are on the crystal's structure and ground state.", "The ground state's band edges weren't searched for again with spin–orbit coupling, so its gap with that may be too wide."], "on_the_method": {"known_error": "We have no test on bands as narrow as its electrons', whose masses depend strongly on the functional, and whose real carriers often hop as small polarons."}}, "run_times": {"this_property": ["Our DFT code, r²SCAN single point with band energies, 3 runs (10 atoms, 4×4×4 k-mesh): from 8 s (bands at 1 k-point) to 35 s (bands at 124 k-points) on 4 vCPUs (Intel Xeon), summing to 53 s.", "Our DFT code, r²SCAN single point with band energies, 4 runs (10 atoms, 4×4×4 k-mesh): from 7 s (bands at 246 k-points) to 19 s (bands at 320 k-points) on 16 vCPUs (Intel Xeon), summing to 53 s.", "BoltzTraP2, band interpolation and Boltzmann transport (10 atoms, 7 bands, 608 irreducible k-points): 19 s on 4 vCPUs (AMD EPYC).", "Together these used 19 vCPU-minutes."]}}